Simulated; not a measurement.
{"formula": "ZnO2", "space_group": "Pa-3", "property": "thermal expansion", "method": {"name": "the quasi-harmonic approximation to first order (Grüneisen's relation), by finite displacements in r²SCAN", "program": "The DFT code for the forces and stresses, with our own scripts for the phonons and their sums", "known_error": "In our test of r²SCAN on 31 insulators without moments, mostly simple and all bonded in three dimensions, the mean coefficient near 300 K was typically 9% from the measured one, and nine in ten were within 20%."}, "notes": ["The phonons are frozen waves at one special wavevector, in a supercell of 24 atoms, with the crystal pulled and pushed by up to 0.8%.", "The modes and the stiffness are kept as at 0 K, so above 300 K a real crystal's coefficient usually rises further than these do.", "The full quasi-harmonic approximation, which lets the crystal soften as it swells and here, as a simplification, takes each frequency as a straight line in the strain, tends to overshoot in insulators.", "In our test, a finer set of wavevectors typically moved the Grüneisen parameter of a group of modes by under 0.1, but by up to 0.4, and its mean frequency by up to 6%.", "The listed modes are at the volume of 0 K, and their Grüneisen parameters are for pressure from all sides. A single mode's is less sure than a group's, above all at a low frequency.", "Left out are defects, melting and other changes of phase, and any anharmonicity beyond the modes' shift with strain.", "A mean coefficient is over the directions, and at one temperature unless a range is named. The bulk moduli are Reuss's bound. Those at 0 and 300 K are the static lattice's at those temperatures' volumes, so they have only the softening that comes from swelling. The modes are grouped by frequency, and their Grüneisen parameters are weighted by heat capacity. Those, the thermal pressures and any compliances are at the volume of 0 K with zero-point motion, and the mean coefficient is the thermal pressure over three times the modulus there.", "The remaining notes are on the crystal's structure and ground state.", "The gap in r²SCAN is typically 20 to 30% too narrow, by our tests."], "caution": "The crystal's structure or ground state is in some doubt; see the notes after the results.", "structure": {"cell": {"a": 4.873}, "sites": [["Zn", "4a", 0, 0, 0], ["O", "8c", 0.4122, 0.4122, 0.4122]], "relaxed_in": "r²SCAN", "starting_structure": "a calculated one from the Materials Project"}, "values": {"mean_linear_expansion_at_300_K_1e-6_per_K": 9.1, "mean_linear_expansion_by_temperature_1e-6_per_K": {"100 K": 3.5, "200 K": 7.4, "300 K": 9.1, "400 K": 10.0, "500 K": 10.4, "700 K": 10.8, "1000 K": 11.1, "1300 K": 11.2}, "mean_linear_expansion_from_300_to_1000_K_1e-6_per_K": 10.6, "fully_quasi_harmonic_expansion_at_300_K_1e-6_per_K": 9.5, "mean_gruneisen_parameter_at_300_K": 1.32, "mean_frequency_by_third_of_the_modes_cm-1": {"lowest": 165, "middle": 317, "highest": 590}, "gruneisen_parameter_by_third_of_the_modes": {"lowest": 1.1, "middle": 1.7, "highest": 1.1}, "part_of_mean_expansion_by_third_of_the_modes_1e-6_per_K": {"lowest": 3.2, "middle": 4.2, "highest": 1.8}, "thermal_pressure_at_300_K_MPa_per_K": 4.4, "zero_point_swelling_percent_of_volume": 0.8, "volume_at_300_K_Å3_per_atom": 9.76, "density_at_300_K_g_per_cm3": 5.52, "static_bulk_modulus_GPa": 164, "bulk_modulus_at_0_K_GPa": 159, "bulk_modulus_at_300_K_GPa": 156, "heat_capacity_at_constant_pressure_at_300_K_J_per_K_mol_atoms": 19.5, "specific_heat_at_300_K_J_per_g_K": 0.602, "calculated_wavevectors": [{"at": "M", "modes_as_cm-1_and_gruneisen_parameter": [[129, 1.4], [129, 1.4], [129, 1.4], [129, 1.4], [145, 0.6], [145, 0.6], [145, 0.6], [145, 0.6], [222, 1.34], [222, 1.34], [222, 1.34], [222, 1.34], [254, 1.68], [254, 1.68], [254, 1.68], [254, 1.68], [330, 1.99], [330, 1.99], [330, 1.99], [330, 1.99], [368, 1.41], [368, 1.41], [368, 1.41], [368, 1.41], [437, 1.16], [437, 1.16], [437, 1.16], [437, 1.16], [460, 1.21], [460, 1.21], [460, 1.21], [460, 1.21], [875, 0.62], [875, 0.62], [875, 0.62], [875, 0.62]]}]}, "measured": ["Measured on ZnO2 (Pa-3): bulk modulus 174 GPa (nanostructure, compression to 36 GPa at room temperature).", "Measured: density 5.6 g/cm³ (cubic, X-ray density, Z = 4).", "Measured: density 5.5 g/cm³.", "Measured: density 5.5 g/cm³ (298 K)."], "ground_state": {"method": "r²SCAN", "program": "dft", "energy_above_hull_meV_per_atom": 213, "magnetic_order": "none"}, "notes_on_the_results": {"notes": ["The wavevectors were chosen by the learned potentials PET-OMAD and PET-MAD, which give 10.2 and 9.5 × 10⁻⁶/K for the mean coefficient at 300 K, on structures that the potentials relaxed and DFT didn't. In our tests such a set typically missed a denser one's mean coefficient by 1%, and one time in ten by 4%.", "No mode at these wavevectors has a negative Grüneisen parameter.", "In DFT the crystal has no imaginary mode at the wavevectors that were calculated for these numbers, near the volume that zero-point motion gives it. It is stable throughout the zone in the learned potentials PET-OMAD, PET-MAD and PET-OMat, on structures that the potentials relaxed and DFT didn't.", "A separate calculation of its harmonic spectrum, by frozen waves, found no imaginary mode at its own wavevectors.", "The remaining notes are on the crystal's structure and ground state.", "Learned potentials relaxed some other structures of this formula and put them higher, and DFT didn't calculate them, so one may still be lower."]}, "run_times": {"this_property": ["The learned potential PET-OMAD, relaxation, and quasi-harmonic phonons in supercells (12-atom unit cell): 2.3 min on 4 vCPUs (AMD EPYC).", "The learned potential PET-MAD, relaxation, and quasi-harmonic phonons in supercells (12-atom unit cell): 2.3 min on 4 vCPUs (AMD EPYC).", "The learned potential PET-OMat, relaxation, and quasi-harmonic phonons in supercells (12-atom unit cell): 88 s on 4 vCPUs (AMD EPYC).", "r²SCAN single point, 8 runs (12 atoms, 250 k-points): 6 to 7 s each on 4 vCPUs (Intel Xeon), summing to 49 s.", "r²SCAN single point, 10 runs (24 atoms, 64 k-points): 9 to 20 s each on 16 vCPUs (Intel Xeon), summing to 2.2 min.", "Together these used 63 vCPU-minutes."]}}